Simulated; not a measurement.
{"formula": "SnS", "space_group": "Pnma", "property": "a calculation that gave no result", "of": {"calculation": "quasi-harmonic phonons", "settings": {"functional": "r2SCAN", "axes": true}}, "method": {"name": "quasi-harmonic phonons, for the crystal as relaxed in r²SCAN+rVV10", "program": "dft"}, "caution": "The crystal's structure or ground state is in some doubt; see the notes after the results.", "structure": {"cell": {"a": 11.176, "b": 3.956, "c": 4.444}, "sites": [["Sn", "4c", 0.1186, 0.25, 0.1289], ["S", "4c", 0.3501, 0.25, 0.0154]], "relaxed_in": "r²SCAN+rVV10", "starting_structure": "a measured one from the Crystallography Open Database"}, "ground_state": {"method": "r²SCAN+rVV10", "program": "dft", "energy_above_hull_meV_per_atom": 0, "magnetic_order": "none"}, "notes_on_the_results": {"notes": ["The expansion isn't settled, since between the calculated wavevectors its interpolated modes go down to 28i cm⁻¹, which is too low for their sum to be trusted, and may be the interpolation's own error.", "The remaining notes are on the crystal's structure and ground state.", "At its size, the gap in r²SCAN+rVV10 is typically 20 to 40% too narrow, by our tests, and can be under half the real one."]}, "run_times": {"this_calculation": ["The learned potential PET-OMAD, relaxation and elastic constants (8 atoms): 15 s on 4 vCPUs (AMD EPYC).", "The learned potential PET-MAD, relaxation, and quasi-harmonic phonons in supercells (8-atom unit cell): 1.8 min on 4 vCPUs (AMD EPYC).", "The learned potential PET-OMat, relaxation, and quasi-harmonic phonons in supercells (8-atom unit cell): 92 s on 4 vCPUs (AMD EPYC).", "The learned potential PET-MAD, search for soft phonons and shears in small supercells, with nothing relaxed (8-atom unit cell, 15 irreducible q-points): 28 s on 4 vCPUs (AMD EPYC).", "The learned potential PET-OMat, search for soft phonons and shears in small supercells, with nothing relaxed (8-atom unit cell, 15 irreducible q-points): 24 s on 4 vCPUs (AMD EPYC).", "r²SCAN+rVV10 single point, 7 runs: from 7 s (8 atoms, 210 k-points) to 48 s (16 atoms, 100 k-points) on 4 vCPUs (Intel Xeon), summing to 3.0 min.", "r²SCAN+rVV10 single point, 72 runs (8 atoms, 120 k-points): 8 to 21 s each on 4 vCPUs (AMD EPYC), summing to 17 min.", "r²SCAN+rVV10 single point, 240 runs: from 6 s (16 atoms, 64 k-points) to 68 s (32 atoms, 48 k-points) on 16 vCPUs, summing to 94 min.", "Together these used 27 vCPU-hours."]}}